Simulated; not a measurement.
{"series": "A free film of HfO2, 6 layers of cations thick, with 4 in each, at its crystal's own lattice, doped with 1 × (1 Be for Hf and 1 O vacancy) in the cell", "what_changes": "the phase and its face", "about": "These values are gathered from the members' own records, and the series may have further members that aren't given here. A pair of members is compared in the methods that have both. The methods disagree on it if two put it in opposite orders, each by more than any stated margin, and it's otherwise too close to tell if one is within that margin. Signs are counted likewise. A percentage is null where the mean size is within the margin. Agreement between methods doesn't show that they're right.", "quantities": [{"quantity": "the segregation energy from the middle to the top layer, in eV for each atom of the first-named dopant", "methods_and_checks": ["Single points, in VASP unless another code is named, on r²SCAN+rVV10 structures that the learned potential PET-MAD searched, at 0 K with static nuclei. One-shot HSE06 is HSE06's energy and levels on r²SCAN+rVV10's orbitals, without self-consistency. Each member is in the lowest form that was found to keep its phase and its dopants' depth, and their sites in those needn't be alike. r²SCAN+rVV10's segregation energies, against 4 estimated from annealed surfaces (Y in ZrO2 and Al2O3, Ca in MgO and Mg in Al2O3): 143% off on average (our mark is 50%), and 3 are too large in size; 4 of 4 have the right sign. This missed our marks. Their trends across dopants, and the solution energies, are unchecked. A search with twice the effort, from another seed, found a lower form, by over 0.05 eV a cell, in 3 of 35 of the dopants' depths that keep their phase. The largest gain was 1.05 eV a cell, or 70% of their mean solution energy."], "members": [{"member": "monoclinic (P2₁/c), (-111)", "note": "Its record lists doubts. With the dopants in the second layer, the O vacancy has ended at or partly at the top face, so the values there include its own segregation.", "r²SCAN+rVV10": -2.266, "r²SCAN": -2.101, "PBEsol": -1.971, "LDA": -2.131, "one-shot HSE06": -2.032}, {"member": "monoclinic (P2₁/c), (001)", "note": "Its record lists doubts. With the dopants in the middle, a lower form only narrowly fails our mark for keeping the phase, so no value here counts from there."}, {"member": "polar orthorhombic (Pca2₁), (001), with 2 × (OH⁻ added on the polarisation's positive face and H⁺ added on its negative one)", "note": "Its record lists doubts. With the dopants in the middle, the bonds of a face's layer change by 0.50 Å, though the film passes our mark, so the values that count from it include that rearrangement. Its top is the polarisation's negative face.", "r²SCAN+rVV10": -1.411, "r²SCAN": -1.268, "PBEsol": -1.22, "LDA": -1.416, "one-shot HSE06": -1.271}, {"member": "polar orthorhombic (Pca2₁), (100)", "note": "Its record lists doubts. With the dopants in the middle, the bonds of a face's layer change by 0.38 Å, though the film passes our mark, so the values that count from it include that rearrangement.", "r²SCAN+rVV10": -2.024, "r²SCAN": -1.856, "PBEsol": -1.76, "LDA": -1.897, "one-shot HSE06": -1.758}, {"member": "tetragonal (P4₂/nmc), (101)", "note": "Its record lists doubts. With the dopants in the middle, it was found to keep its phase only in another form than like films', far above one that doesn't, so no value here counts from there. With the dopants in the middle, the bonds of a face's layer change by 0.35 Å, though the film passes our mark, so the values that count from it include that rearrangement."}], "agreement": {"margin": 0.03, "all methods": {"on_each_member's_sign": {"agree": 3, "disagree": 0}, "on_each_pair's_order": {"agree": 3, "disagree": 0}}, "r²SCAN against r²SCAN+rVV10": {"on_each_member's_sign": {"agree": 3, "disagree": 0}, "on_each_pair's_order": {"agree": 3, "disagree": 0}, "mean_difference": 0.159, "mean_absolute_difference_as_percent_of_the_mean_size": 8.3, "mean_absolute_difference_in_changes_between_members_as_percent_of_their_mean_size": 2.9}, "PBEsol against r²SCAN+rVV10": {"on_each_member's_sign": {"agree": 3, "disagree": 0}, "on_each_pair's_order": {"agree": 3, "disagree": 0}, "mean_difference": 0.25, "mean_absolute_difference_as_percent_of_the_mean_size": 13.2, "mean_absolute_difference_in_changes_between_members_as_percent_of_their_mean_size": 12.2}, "LDA against r²SCAN+rVV10": {"on_each_member's_sign": {"agree": 3, "disagree": 0}, "on_each_pair's_order": {"agree": 3, "disagree": 0}, "mean_difference": 0.0857, "mean_absolute_difference_as_percent_of_the_mean_size": 4.7, "mean_absolute_difference_in_changes_between_members_as_percent_of_their_mean_size": 16.4}, "one-shot HSE06 against r²SCAN+rVV10": {"on_each_member's_sign": {"agree": 3, "disagree": 0}, "on_each_pair's_order": {"agree": 3, "disagree": 0}, "mean_difference": 0.213, "mean_absolute_difference_as_percent_of_the_mean_size": 11.2, "mean_absolute_difference_in_changes_between_members_as_percent_of_their_mean_size": 14.7}}}, {"quantity": "the segregation energy from the middle to the second layer, in eV for each atom of the first-named dopant", "methods_and_checks": ["Single points, in VASP unless another code is named, on r²SCAN+rVV10 structures that the learned potential PET-MAD searched, at 0 K with static nuclei. One-shot HSE06 is HSE06's energy and levels on r²SCAN+rVV10's orbitals, without self-consistency. Each member is in the lowest form that was found to keep its phase and its dopants' depth, and their sites in those needn't be alike. r²SCAN+rVV10's segregation energies, against 4 estimated from annealed surfaces (Y in ZrO2 and Al2O3, Ca in MgO and Mg in Al2O3): 143% off on average (our mark is 50%), and 3 are too large in size; 4 of 4 have the right sign. This missed our marks. Their trends across dopants, and the solution energies, are unchecked. A search with twice the effort, from another seed, found a lower form, by over 0.05 eV a cell, in 3 of 35 of the dopants' depths that keep their phase. The largest gain was 1.05 eV a cell, or 70% of their mean solution energy."], "members": [{"member": "monoclinic (P2₁/c), (-111)", "note": "Its record lists doubts. With the dopants in the second layer, the O vacancy has ended at or partly at the top face, so the values there include its own segregation.", "r²SCAN+rVV10": -0.681, "r²SCAN": -0.519, "PBEsol": -0.534, "LDA": -0.731, "one-shot HSE06": -0.444}, {"member": "monoclinic (P2₁/c), (001)", "note": "Its record lists doubts. With the dopants in the middle, a lower form only narrowly fails our mark for keeping the phase, so no value here counts from there."}, {"member": "polar orthorhombic (Pca2₁), (100)", "note": "Its record lists doubts. With the dopants in the middle, the bonds of a face's layer change by 0.38 Å, though the film passes our mark, so the values that count from it include that rearrangement.", "r²SCAN+rVV10": -0.699, "r²SCAN": -0.679, "PBEsol": -0.731, "LDA": -0.793, "one-shot HSE06": -0.788}, {"member": "tetragonal (P4₂/nmc), (101)", "note": "Its record lists doubts. With the dopants in the middle, it was found to keep its phase only in another form than like films', far above one that doesn't, so no value here counts from there. With the dopants in the middle, the bonds of a face's layer change by 0.35 Å, though the film passes our mark, so the values that count from it include that rearrangement."}], "agreement": {"margin": 0.03, "all methods": {"on_each_member's_sign": {"agree": 2, "disagree": 0}, "on_each_pair's_order": {"agree": 0, "disagree": 0, "too_close_to_tell": 1}}, "r²SCAN against r²SCAN+rVV10": {"on_each_member's_sign": {"agree": 2, "disagree": 0}, "on_each_pair's_order": {"agree": 0, "disagree": 0, "too_close_to_tell": 1}, "mean_difference": 0.091, "mean_absolute_difference_as_percent_of_the_mean_size": 13.2, "mean_absolute_difference_in_changes_between_members_as_percent_of_their_mean_size": null}, "PBEsol against r²SCAN+rVV10": {"on_each_member's_sign": {"agree": 2, "disagree": 0}, "on_each_pair's_order": {"agree": 0, "disagree": 0, "too_close_to_tell": 1}, "mean_difference": 0.0575, "mean_absolute_difference_as_percent_of_the_mean_size": 13.0, "mean_absolute_difference_in_changes_between_members_as_percent_of_their_mean_size": null}, "LDA against r²SCAN+rVV10": {"on_each_member's_sign": {"agree": 2, "disagree": 0}, "on_each_pair's_order": {"agree": 0, "disagree": 0, "too_close_to_tell": 1}, "mean_difference": -0.072, "mean_absolute_difference_as_percent_of_the_mean_size": 10.4, "mean_absolute_difference_in_changes_between_members_as_percent_of_their_mean_size": null}, "one-shot HSE06 against r²SCAN+rVV10": {"on_each_member's_sign": {"agree": 2, "disagree": 0}, "on_each_pair's_order": {"agree": 0, "disagree": 0, "too_close_to_tell": 1}, "mean_difference": 0.074, "mean_absolute_difference_as_percent_of_the_mean_size": 23.6, "mean_absolute_difference_in_changes_between_members_as_percent_of_their_mean_size": null}}}, {"quantity": "the segregation energy from the second to the top layer, in eV for each atom of the first-named dopant", "methods_and_checks": ["Single points, in VASP unless another code is named, on r²SCAN+rVV10 structures that the learned potential PET-MAD searched, at 0 K with static nuclei. One-shot HSE06 is HSE06's energy and levels on r²SCAN+rVV10's orbitals, without self-consistency. Each member is in the lowest form that was found to keep its phase and its dopants' depth, and their sites in those needn't be alike. r²SCAN+rVV10's segregation energies, against 4 estimated from annealed surfaces (Y in ZrO2 and Al2O3, Ca in MgO and Mg in Al2O3): 143% off on average (our mark is 50%), and 3 are too large in size; 4 of 4 have the right sign. This missed our marks. Their trends across dopants, and the solution energies, are unchecked. A search with twice the effort, from another seed, found a lower form, by over 0.05 eV a cell, in 3 of 35 of the dopants' depths that keep their phase. The largest gain was 1.05 eV a cell, or 70% of their mean solution energy."], "members": [{"member": "monoclinic (P2₁/c), (-111)", "note": "Its record lists doubts. With the dopants in the second layer, the O vacancy has ended at or partly at the top face, so the values there include its own segregation.", "r²SCAN+rVV10": -1.585, "r²SCAN": -1.583, "PBEsol": -1.437, "LDA": -1.4, "one-shot HSE06": -1.588}, {"member": "monoclinic (P2₁/c), (001)", "note": "Its record lists doubts. With the dopants in the middle, a lower form only narrowly fails our mark for keeping the phase, so no value here counts from there.", "r²SCAN+rVV10": -1.483, "r²SCAN": -1.343, "PBEsol": -1.22, "LDA": -1.49, "one-shot HSE06": -1.165}, {"member": "polar orthorhombic (Pca2₁), (100)", "note": "Its record lists doubts. With the dopants in the middle, the bonds of a face's layer change by 0.38 Å, though the film passes our mark, so the values that count from it include that rearrangement.", "r²SCAN+rVV10": -1.325, "r²SCAN": -1.176, "PBEsol": -1.03, "LDA": -1.104, "one-shot HSE06": -0.97}, {"member": "tetragonal (P4₂/nmc), (101)", "note": "Its record lists doubts. With the dopants in the middle, it was found to keep its phase only in another form than like films', far above one that doesn't, so no value here counts from there. With the dopants in the middle, the bonds of a face's layer change by 0.35 Å, though the film passes our mark, so the values that count from it include that rearrangement.", "r²SCAN+rVV10": -0.575, "r²SCAN": -0.531, "PBEsol": -0.406, "LDA": -0.387, "one-shot HSE06": -0.479}], "agreement": {"margin": 0.03, "all methods": {"on_each_member's_sign": {"agree": 4, "disagree": 0}, "on_each_pair's_order": {"agree": 5, "disagree": 1}}, "r²SCAN against r²SCAN+rVV10": {"on_each_member's_sign": {"agree": 4, "disagree": 0}, "on_each_pair's_order": {"agree": 6, "disagree": 0}, "mean_difference": 0.0838, "mean_absolute_difference_as_percent_of_the_mean_size": 6.7, "mean_absolute_difference_in_changes_between_members_as_percent_of_their_mean_size": 16.8}, "PBEsol against r²SCAN+rVV10": {"on_each_member's_sign": {"agree": 4, "disagree": 0}, "on_each_pair's_order": {"agree": 6, "disagree": 0}, "mean_difference": 0.219, "mean_absolute_difference_as_percent_of_the_mean_size": 17.6, "mean_absolute_difference_in_changes_between_members_as_percent_of_their_mean_size": 16.8}, "LDA against r²SCAN+rVV10": {"on_each_member's_sign": {"agree": 4, "disagree": 0}, "on_each_pair's_order": {"agree": 5, "disagree": 1}, "mean_difference": 0.147, "mean_absolute_difference_as_percent_of_the_mean_size": 12.1, "mean_absolute_difference_in_changes_between_members_as_percent_of_their_mean_size": 21.5}, "one-shot HSE06 against r²SCAN+rVV10": {"on_each_member's_sign": {"agree": 4, "disagree": 0}, "on_each_pair's_order": {"agree": 6, "disagree": 0}, "mean_difference": 0.191, "mean_absolute_difference_as_percent_of_the_mean_size": 15.5, "mean_absolute_difference_in_changes_between_members_as_percent_of_their_mean_size": 40.7}}}, {"quantity": "the solution energy in the middle, against the dopants' and the host's own compounds, in eV for each atom of the first-named dopant", "methods_and_checks": ["Single points, in VASP unless another code is named, on r²SCAN+rVV10 structures that the learned potential PET-MAD searched, at 0 K with static nuclei. One-shot HSE06 is HSE06's energy and levels on r²SCAN+rVV10's orbitals, without self-consistency. Each member is in the lowest form that was found to keep its phase and its dopants' depth, and their sites in those needn't be alike. r²SCAN+rVV10's segregation energies, against 4 estimated from annealed surfaces (Y in ZrO2 and Al2O3, Ca in MgO and Mg in Al2O3): 143% off on average (our mark is 50%), and 3 are too large in size; 4 of 4 have the right sign. This missed our marks. Their trends across dopants, and the solution energies, are unchecked. A search with twice the effort, from another seed, found a lower form, by over 0.05 eV a cell, in 3 of 35 of the dopants' depths that keep their phase. The largest gain was 1.05 eV a cell, or 70% of their mean solution energy."], "members": [{"member": "monoclinic (P2₁/c), (-111)", "note": "Its record lists doubts. With the dopants in the second layer, the O vacancy has ended at or partly at the top face, so the values there include its own segregation.", "r²SCAN+rVV10": 3.384, "r²SCAN": 3.172, "PBEsol": 3.066, "LDA": 3.309, "one-shot HSE06": 3.06}, {"member": "monoclinic (P2₁/c), (001)", "note": "Its record lists doubts. With the dopants in the middle, a lower form only narrowly fails our mark for keeping the phase, so no value here counts from there."}, {"member": "polar orthorhombic (Pca2₁), (001), with 2 × (OH⁻ added on the polarisation's positive face and H⁺ added on its negative one)", "note": "Its record lists doubts. With the dopants in the middle, the bonds of a face's layer change by 0.50 Å, though the film passes our mark, so the values that count from it include that rearrangement. Its top is the polarisation's negative face.", "r²SCAN+rVV10": 1.503, "r²SCAN": 1.223, "PBEsol": 1.228, "LDA": 1.565, "one-shot HSE06": 1.081}, {"member": "polar orthorhombic (Pca2₁), (100)", "note": "Its record lists doubts. With the dopants in the middle, the bonds of a face's layer change by 0.38 Å, though the film passes our mark, so the values that count from it include that rearrangement.", "r²SCAN+rVV10": 2.307, "r²SCAN": 2.124, "PBEsol": 1.961, "LDA": 2.109, "one-shot HSE06": 2.01}, {"member": "tetragonal (P4₂/nmc), (101)", "note": "Its record lists doubts. With the dopants in the middle, it was found to keep its phase only in another form than like films', far above one that doesn't, so no value here counts from there. With the dopants in the middle, the bonds of a face's layer change by 0.35 Å, though the film passes our mark, so the values that count from it include that rearrangement."}], "agreement": {"margin": 0.03, "all methods": {"on_each_member's_sign": {"agree": 3, "disagree": 0}, "on_each_pair's_order": {"agree": 3, "disagree": 0}}, "r²SCAN against r²SCAN+rVV10": {"on_each_member's_sign": {"agree": 3, "disagree": 0}, "on_each_pair's_order": {"agree": 3, "disagree": 0}, "mean_difference": -0.225, "mean_absolute_difference_as_percent_of_the_mean_size": 9.4, "mean_absolute_difference_in_changes_between_members_as_percent_of_their_mean_size": 5.2}, "PBEsol against r²SCAN+rVV10": {"on_each_member's_sign": {"agree": 3, "disagree": 0}, "on_each_pair's_order": {"agree": 3, "disagree": 0}, "mean_difference": -0.313, "mean_absolute_difference_as_percent_of_the_mean_size": 13.1, "mean_absolute_difference_in_changes_between_members_as_percent_of_their_mean_size": 3.8}, "LDA against r²SCAN+rVV10": {"on_each_member's_sign": {"agree": 3, "disagree": 0}, "on_each_pair's_order": {"agree": 3, "disagree": 0}, "mean_difference": -0.0703, "mean_absolute_difference_as_percent_of_the_mean_size": 4.7, "mean_absolute_difference_in_changes_between_members_as_percent_of_their_mean_size": 13.8}, "one-shot HSE06 against r²SCAN+rVV10": {"on_each_member's_sign": {"agree": 3, "disagree": 0}, "on_each_pair's_order": {"agree": 3, "disagree": 0}, "mean_difference": -0.348, "mean_absolute_difference_as_percent_of_the_mean_size": 14.5, "mean_absolute_difference_in_changes_between_members_as_percent_of_their_mean_size": 6.6}}}, {"quantity": "the solution energy in the top layer, against the dopants' and the host's own compounds, in eV for each atom of the first-named dopant", "methods_and_checks": ["Single points, in VASP unless another code is named, on r²SCAN+rVV10 structures that the learned potential PET-MAD searched, at 0 K with static nuclei. One-shot HSE06 is HSE06's energy and levels on r²SCAN+rVV10's orbitals, without self-consistency. Each member is in the lowest form that was found to keep its phase and its dopants' depth, and their sites in those needn't be alike. r²SCAN+rVV10's segregation energies, against 4 estimated from annealed surfaces (Y in ZrO2 and Al2O3, Ca in MgO and Mg in Al2O3): 143% off on average (our mark is 50%), and 3 are too large in size; 4 of 4 have the right sign. This missed our marks. Their trends across dopants, and the solution energies, are unchecked. A search with twice the effort, from another seed, found a lower form, by over 0.05 eV a cell, in 3 of 35 of the dopants' depths that keep their phase. The largest gain was 1.05 eV a cell, or 70% of their mean solution energy."], "members": [{"member": "monoclinic (P2₁/c), (-111)", "note": "Its record lists doubts. With the dopants in the second layer, the O vacancy has ended at or partly at the top face, so the values there include its own segregation.", "r²SCAN+rVV10": 1.119, "r²SCAN": 1.071, "PBEsol": 1.095, "LDA": 1.178, "one-shot HSE06": 1.027}, {"member": "monoclinic (P2₁/c), (001)", "note": "Its record lists doubts. With the dopants in the middle, a lower form only narrowly fails our mark for keeping the phase, so no value here counts from there.", "r²SCAN+rVV10": 0.466, "r²SCAN": 0.491, "PBEsol": 0.456, "LDA": 0.434, "one-shot HSE06": 0.544}, {"member": "polar orthorhombic (Pca2₁), (001), with 2 × (OH⁻ added on the polarisation's positive face and H⁺ added on its negative one)", "note": "Its record lists doubts. With the dopants in the middle, the bonds of a face's layer change by 0.50 Å, though the film passes our mark, so the values that count from it include that rearrangement. Its top is the polarisation's negative face.", "r²SCAN+rVV10": 0.092, "r²SCAN": -0.045, "PBEsol": 0.009, "LDA": 0.149}, {"member": "polar orthorhombic (Pca2₁), (100)", "note": "Its record lists doubts. With the dopants in the middle, the bonds of a face's layer change by 0.38 Å, though the film passes our mark, so the values that count from it include that rearrangement.", "r²SCAN+rVV10": 0.283, "r²SCAN": 0.268, "PBEsol": 0.2, "LDA": 0.212, "one-shot HSE06": 0.251}, {"member": "tetragonal (P4₂/nmc), (101)", "note": "Its record lists doubts. With the dopants in the middle, it was found to keep its phase only in another form than like films', far above one that doesn't, so no value here counts from there. With the dopants in the middle, the bonds of a face's layer change by 0.35 Å, though the film passes our mark, so the values that count from it include that rearrangement.", "r²SCAN+rVV10": 1.014, "r²SCAN": 0.859, "PBEsol": 0.924, "LDA": 1.088, "one-shot HSE06": 0.722}]}, {"quantity": "the change in the top's vacuum level over the bottom's, with the dopants in the top layer, in eV", "methods_and_checks": [{"for": ["monoclinic (P2₁/c), (-111)", "monoclinic (P2₁/c), (001)", "polar orthorhombic (Pca2₁), (100)", "tetragonal (P4₂/nmc), (101)"], "about": "Single points, in VASP unless another code is named, on r²SCAN+rVV10 structures that the learned potential PET-MAD searched, at 0 K with static nuclei. One-shot HSE06 is HSE06's energy and levels on r²SCAN+rVV10's orbitals, without self-consistency. Each member is in the lowest form that was found to keep its phase and its dopants' depth, and their sites in those needn't be alike. It hasn't been checked against measurements. A search with twice the effort, from another seed, found a lower form, by over 0.05 eV a cell, in 3 of 35 of the dopants' depths that keep their phase. The largest gain was 1.05 eV a cell, or 70% of their mean solution energy. A doped film often has several nearly tied forms, and which is lowest can change the vacuum's step by 1 eV, or as much as its whole size."}, {"for": ["polar orthorhombic (Pca2₁), (001), with 2 × (OH⁻ added on the polarisation's positive face and H⁺ added on its negative one)"], "about": "Single points, in VASP unless another code is named, on r²SCAN+rVV10 structures that the learned potential PET-MAD searched, at 0 K with static nuclei. One-shot HSE06 is HSE06's energy and levels on r²SCAN+rVV10's orbitals, without self-consistency. Each member is in the lowest form that was found to keep its phase and its dopants' depth, and their sites in those needn't be alike. It hasn't been checked against measurements. A search with twice the effort, from another seed, found a lower form, by over 0.05 eV a cell, in 3 of 35 of the dopants' depths that keep their phase. The largest gain was 1.05 eV a cell, or 70% of their mean solution energy. With hydrogen on the faces, the levels depend on which of several nearly tied arrangements is lowest. In 33 of our first 94 watered films with several forms, those within 0.1 eV of each other differed by over 0.5 eV in the vacuum's step, and by up to 1.9 eV, or 30% of an ionisation energy. A doped film often has several nearly tied forms, and which is lowest can change the vacuum's step by 1 eV, or as much as its whole size."}], "members": [{"member": "monoclinic (P2₁/c), (-111)", "note": "Its record lists doubts. With the dopants in the second layer, the O vacancy has ended at or partly at the top face, so the values there include its own segregation.", "r²SCAN+rVV10": 0.32, "r²SCAN": 0.32, "PBEsol": 0.29, "LDA": 0.29}, {"member": "monoclinic (P2₁/c), (001)", "note": "Its record lists doubts. With the dopants in the middle, a lower form only narrowly fails our mark for keeping the phase, so no value here counts from there. ", "r²SCAN+rVV10": -0.2, "r²SCAN": -0.2, "PBEsol": -0.2}, {"member": "polar orthorhombic (Pca2₁), (001), with 2 × (OH⁻ added on the polarisation's positive face and H⁺ added on its negative one)", "note": "Its record lists doubts. With the dopants in the middle, the bonds of a face's layer change by 0.50 Å, though the film passes our mark, so the values that count from it include that rearrangement. Its top is the polarisation's negative face.", "r²SCAN+rVV10": 0.36, "r²SCAN": 0.37, "PBEsol": 0.33, "LDA": 0.33}, {"member": "polar orthorhombic (Pca2₁), (100)", "note": "Its record lists doubts. With the dopants in the middle, the bonds of a face's layer change by 0.38 Å, though the film passes our mark, so the values that count from it include that rearrangement.", "r²SCAN+rVV10": 0.04, "r²SCAN": 0.05, "PBEsol": 0.03, "LDA": 0.03}, {"member": "tetragonal (P4₂/nmc), (101)", "note": "Its record lists doubts. With the dopants in the middle, it was found to keep its phase only in another form than like films', far above one that doesn't, so no value here counts from there. With the dopants in the middle, the bonds of a face's layer change by 0.35 Å, though the film passes our mark, so the values that count from it include that rearrangement.", "r²SCAN+rVV10": 0.08, "r²SCAN": 0.08, "PBEsol": 0.04, "LDA": 0.04}]}]}